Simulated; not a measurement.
{"formula": "SnGeTe2", "space_group": "R3m", "property": "point defect", "of": {"defect": "Ga on Ge's site"}, "method": {"name": "HSE06 supercell at one k-point, with the atoms held where r²SCAN+rVV10 left them after a search in PBEsol, and corrected for its size", "program": "VASP 6.6.1, with our DFT code for the band gap and the permittivities, our DFT code for the step to the valence-band top, and pydefect 0.10.1 for the correction", "known_error": "Twenty donors' levels were 0.13 eV from measured ones on average, but the eight deeper than 0.1 eV were 0.3 off and the worst 1.2. Any check of this hybrid's levels against measurement, here or in the notes, used r²SCAN's step from the supercell's highest filled level to the valence-band top. None was repeated with the hybrid's own step, which is used here. That step is calculated in our DFT code, and is taken to be the same in VASP. At its one k-point the perfect supercell has relaxed to a structure that differs by 0.06 Å (root mean square) from the crystal's own cell. The band edges are that cell's, and the supercell's may differ, so the levels' places in the gap are less sure."}, "notes": ["Charges from +1 to −1 were calculated, in a supercell of 48 atoms whose images lie 12.0 Å apart. There, at one mean-value k-point, away from Γ, VASP relaxed seven defect structures with PBEsol, and then, with r²SCAN+rVV10, the best at each charge that the defect held. A relaxation stops, often at its first step in the second functional, once it is predicted to gain under 4 meV more in the first or 8 meV in the second, and that gain is counted. One that runs out of steps may have up to 50 meV left. The size correction (after Kumagai and Oba) uses a static permittivity of 23 to 30 by axis.", "Only the nearest neighbours are listed, so longer bonds may be left out.", "The remaining notes are on the crystal's structure and ground state.", "With spin–orbit coupling a gap in r²SCAN+rVV10 is usually too narrow, so it needn't be nearer the real one than the gap without."], "caution": "Some of these results are doubtful; see the notes after them.", "structure": {"cell": {"a": 4.184, "c": 24.708}, "sites": [["Sn", "3a", 0, 0, 0], ["Ge", "3a", 0, 0, 0.1752], ["Te", "3a", 0, 0, 0.5974], ["Te", "3a", 0, 0, 0.7841]], "relaxed_in": "r²SCAN+rVV10", "starting_structure": "a calculated one from the Alexandria database"}, "values": {"host_band_gap_eV": 0.28, "stable_charges": [1, 0, -1], "transition_levels": [{"charges": "+1/0", "above_valence_band_eV": 0.01, "below_conduction_band_eV": 0.27}, {"charges": "0/-1", "above_valence_band_eV": 0.11, "below_conduction_band_eV": 0.17}]}, "ground_state": {"method": "r²SCAN+rVV10", "program": "our DFT code", "energy_above_hull_meV_per_atom": 63, "magnetic_order": "none"}, "notes_on_the_results": {"notes": ["VASP then ran HSE06 on three of the defect's structures and on the perfect cell, with the atoms held. Those are the states that were stable in r²SCAN or might become so, and the hybrid hasn't tested any other charge. The valence-band top is the perfect cell's highest level, moved by HSE06's own step from its k-point to the true top, and the gap of 0.3 eV is HSE06's by our DFT code. Spin–orbit coupling is left out, and may narrow that gap by up to a few tenths of an eV. The step from the perfect cell's highest filled level to the valence-band top is 0.34 eV, by two HSE06 runs in our DFT code on r²SCAN+rVV10's structures: the perfect supercell at its one k-point, and the crystal's own cell on a k-mesh. Having only one k-point shifts that level, usually downwards through the exact exchange, and counting the step from it cancels that error.", "As the Fermi level rises through the gap, the defect's charge goes from +1 to 0, then −1. (+1/0) lies 0.01 eV above the valence-band top and 0.27 eV below the conduction-band bottom. (0/−1) lies 0.11 eV above the valence-band top and 0.17 eV below the conduction-band bottom.", "Counting from the valence-band top, the study from r²SCAN+rVV10's energies, in the same gap, has (+1/0) at 0.00 eV; (0/−1) at 0.10 eV.", "At a charge of −1, it has 6 Te at 2.89 to 3.34 Å, where Ge had 6 Te at 2.81 to 3.26 Å. At a charge of 0, with one unpaired electron, it has 5 Te at 2.81 to 3.33 Å, where Ge had 6 Te at 2.81 to 3.26 Å (of which 1 Te is now 3.55 Å away). At a charge of +1, it has 5 Te at 2.75 to 3.45 Å, where Ge had 6 Te at 2.81 to 3.26 Å (of which 1 Te is now 3.68 Å away), and lies 0.3 Å off the site.", "Not every starting structure settled in the search for a distortion that traps a hole at a charge of −1, so a lower state at a charge of 0 may have been missed.", "The charge 0 is stable by only 0.05 eV, which is within this method's error, so it may not be stable at all. The level (+1/0) lies so near the valence-band top that the charge +1 may not be stable.", "The remaining notes are on the crystal's structure and ground state.", "Another structure of this formula, one from Alexandria in space group R-3m, lies 27 meV per atom below the crystal.", "In r²SCAN+rVV10, a gap as narrow as this crystal's is often half the real one, or less."]}, "run_times": {"this_property": ["Our DFT code, r²SCAN single point, 2 runs (4 atoms): 3 s (100 k-points) and 6 s (392 k-points) on 4 vCPUs (AMD EPYC).", "Our DFT code, r²SCAN single point with band energies, 6 runs (4 atoms): from 4 s (242 k-points, bands at 9 k-points) to 9 s (242 k-points, bands at 151 k-points) on 4 vCPUs (AMD EPYC), summing to 40 s.", "Our DFT code, HSE06 single point with band energies (4 atoms, 196 k-points, bands at 7 k-points): 1.7 min on 16 vCPUs (AMD EPYC).", "Our DFT code, r²SCAN DFPT Γ-point phonons, permittivity and Born charges with their ground state (4 atoms, 242 k-points, 1,024-point k-mesh for the density and further k-points of its own for the field's response): 35 s on 16 vCPUs (AMD EPYC).", "pydefect, finite-size charge corrections, 8 runs: 2 to 3 s each on 4 vCPUs, summing to 19 s.", "Our DFT code, HSE06 single point of the perfect supercell for the step to the valence-band top (48 atoms, 1 k-point): 37 s on 16 vCPUs (Intel Xeon).", "Our DFT code, HSE06 single point with band edges for the step to the valence-band top (4 atoms, 147 k-points): 18 s on 16 vCPUs (Intel Xeon).", "Its runs, timed or not, include those on the perfect crystal, and the semilocal search for the defect's structures."]}}